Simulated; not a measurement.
{"formula": "MgZnTe2", "space_group": "I-42d", "property": "point defect", "of": {"defect": "Li on Mg's site"}, "method": {"name": "r²SCAN+rVV10 supercell at one k-point, searched from several starting structures in PBEsol, corrected for its size, and set against HSE06's band edges", "program": "VASP 6.6.1, with our DFT code for the band edges and the permittivity, and pydefect 0.10.1 for the correction", "known_error": "Twenty-four acceptors' levels were 0.26 eV from measured ones on average, and mostly too deep; formation energies were 0.5 eV off for Schottky and Frenkel pairs, nearly all in halides, and a like calculation of neutral oxygen vacancies was 0.8 eV off."}, "notes": ["Charges from +1 to −1 were calculated, in a supercell of 48 atoms whose images lie 11.7 Å apart. There, at one mean-value k-point, away from Γ, VASP relaxed ten defect structures with PBEsol, and then, with r²SCAN+rVV10, the best at each charge that the defect held. A relaxation stops, often at its first step in the second functional, once it is predicted to gain under 4 meV more in the first or 8 meV in the second, and that gain is counted. One that runs out of steps may have up to 50 meV left. The size correction (after Kumagai and Oba) uses a static permittivity of 8.6 to 8.7 by axis.", "The remaining notes are on the crystal's structure and ground state.", "The gap in r²SCAN+rVV10 is typically 20 to 30% too narrow, by our tests.", "With spin–orbit coupling a gap in r²SCAN+rVV10 is usually too narrow, so it needn't be nearer the real one than the gap without."], "caution": "Some of these results are doubtful; see the notes after them.", "values": {"host_band_gap_eV": 2.79, "stable_charges": [0, -1], "transition_levels": [{"charges": "0/-1", "above_valence_band_eV": 0.11, "below_conduction_band_eV": 2.68, "kind": "shallow acceptor"}], "formation_energy_with_fermi_level_at_valence_band_top_eV": {"+1": 1.3, "0": 1.22, "-1": 1.32}, "formation_energy_with_fermi_level_in_mid_gap_eV": -0.07, "growth_for_these_energies": {"favours_the_defect": "most", "chemical_potentials_from_elements_at_0_K_eV": {"Li": -1.72, "Mg": -1.97}, "in_equilibrium_with": ["the phases into which the crystal would decompose, in its place", "solid MgTe from the Materials Project", "solid Li₂Te from the Materials Project", "solid MgTe₂ from the Materials Project"]}}, "structure": {"cell": {"a": 6.289, "c": 12.42}, "sites": [["Mg", "4a", 0, 0, 0], ["Zn", "4b", 0, 0, 0.5], ["Te", "8d", 0.2686, 0.25, 0.125]], "relaxed_in": "r²SCAN+rVV10", "starting_structure": "a calculated one from the Alexandria database"}, "ground_state": {"method": "r²SCAN+rVV10", "program": "our DFT code", "energy_above_hull_meV_per_atom": 16, "magnetic_order": "none"}, "notes_on_the_results": {"notes": ["Aligned by the mean electrostatic potential, HSE06's valence-band top lies 0.27 eV below r²SCAN+rVV10's, and its conduction-band bottom 0.09 eV above r²SCAN+rVV10's, whose gap is 2.43 eV with the supercell's settings. These values leave out spin–orbit coupling, which narrows the ground state's gap by 0.26 eV. Unless it is said below, a deep level stays put while those edges move, so its depth changes by that edge's shift.", "The level (0/−1) is shallow: no deeper state of its hole was found by a search that began in PBEsol, and a hydrogen-like model with a calculated band mass of 0.59 free-electron masses binds it by roughly 0.11 eV. No positive state was found to be stable in the gap (though +1 misses by only 0.08 eV).", "At a charge of −1, it has 4 Te at 2.71 Å, where Mg had 4 Te at 2.78 Å.", "At a charge of +1 it or the atoms near it can rearrange, but the best such structure that was found misses being stable by 0.08 eV where it comes nearest: it has 4 Te at 2.58 to 2.78 Å, where Mg had 4 Te at 2.78 Å, and lies 0.6 Å off the site, and one Te atom has moved 1.0 Å towards the defect's site, and two Te have formed a bond of 2.87 Å.", "These energies put the crystal 16 meV per atom above its competing phases of other formulas, which is within the functional's error, so it is taken as level with them, which narrows the chemical potentials' range or fixes them.", "With the Fermi level less than 1.47 eV below the conduction-band bottom its energy is below zero, so it would form until it had pushed the Fermi level back.", "Only the nearest neighbours are listed, so longer bonds may be left out. HSE06 often makes so wide a gap too narrow, by a few tenths of an eV or, in the widest, by over 2 eV, so levels may lie further from one edge or both than is given, and one just inside the true gap may be missed. The edges' error also passes into the formation energies of charged states, and of those with a shallow or localised carrier."]}, "run_times": {"this_property": ["Our DFT code, r²SCAN single point, 2 runs (8 atoms): 8 s (36 k-points) and 10 s (147 k-points) on 4 vCPUs (AMD EPYC).", "Our DFT code, r²SCAN single point with band energies, 3 runs (8 atoms): from 8 s (36 k-points, bands at 3 k-points) to 14 s (36 k-points, bands at 39 k-points) on 4 vCPUs (AMD EPYC), summing to 34 s.", "Our DFT code, HSE06 single point with band energies (8 atoms, 75 k-points, bands at 3 k-points): 77 s on 16 vCPUs (AMD EPYC).", "Our DFT code, r²SCAN DFPT Γ-point phonons, permittivity and Born charges with their ground state (8 atoms, 75 k-points, further k-points of its own for the field's response): 46 s on 16 vCPUs (AMD EPYC).", "pydefect, finite-size charge corrections, 9 runs: 2 to 3 s each on 4 vCPUs (Intel Xeon), summing to 21 s.", "Its runs, timed or not, include those on the perfect crystal, and any on an element, but not those behind its hull of competing phases."]}}